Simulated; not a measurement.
{"formula": "AgIn", "space_group": "Pmmn", "property": "relaxed structure and formation energy", "method": {"name": "r²SCAN", "program": "dft", "known_error": "On alloys and other crystals with few anions or none in our tests, it missed measured formation enthalpies by 0.05 eV per atom and volumes by 1.5% on average. Its competing phases and elements may have used any of our builds. Put on one zero, their energies agreed within 0.13 meV per atom in nine of ten, but about one magnetic run in fifty ended in another state."}, "notes": ["A learned potential took the relaxation's first steps, and DFT finished it. No distortion of lower symmetry was looked for, except any that an order of spins or orbitals brings, so the crystal may be unstable against one.", "The hull is built from a list of measured and predicted phases of these elements, in the same method. Most of those were relaxed by a learned potential and then loosely by DFT, which in a few left the potential's cell as it was.", "In our tests the cohesive energies of 22 transition metals missed by 0.4 eV per atom on average, and a compound carries its elements' errors in proportion.", "The states at the Fermi level are averaged over about 0.1 eV.", "The formation energy is relative to fcc Ag and tetragonal In."], "values": {"formation_energy_eV_per_atom": 0.001, "energy_above_hull_meV_per_atom": 62, "cohesive_energy_eV_per_atom": 2.63, "band_gap_eV": 0.0, "states_at_fermi_level_per_eV_per_atom": 0.28, "unenhanced_sommerfeld_coefficient_mJ_per_K2_per_mol_of_atoms": 0.65, "density_g_per_cm3": 8.99, "volume_Å3_per_atom": 20.58, "magnetic_order": "none", "dimensions_of_bonding": 3, "is_polar": false, "nearest_neighbours_Å": {"Ag–In": 2.93}, "neighbours": {"Ag": "6 In (2 at 2.93, 2 at 2.98 and 2 at 3.01 Å) and 6 Ag (2 at 3.13 and 4 at 3.21 Å) [anticuboctahedron]", "In": "6 Ag (2 at 2.93, 2 at 2.98 and 2 at 3.01 Å) and 6 In (2 at 3.13 and 4 at 3.24 Å) [anticuboctahedron]"}, "lowest_mixture_of_other_formulas": [{"formula": "AgIn2", "space_group": "Fm-3m", "share_of_atoms": 0.6, "formation_energy_eV_per_atom": -0.066, "structure_is_by_analogy": true}, {"formula": "Ag3In", "space_group": "Pmmn", "share_of_atoms": 0.4, "formation_energy_eV_per_atom": -0.054, "structure_is_by_analogy": true}], "energy_above_that_mixture_meV_per_atom": 62}, "structure": {"origin_choice": 2, "cell": {"a": 3.132, "b": 5.21, "c": 5.044}, "sites": [["Ag", "2a", 0.25, 0.25, 0.1016], ["In", "2b", 0.25, 0.75, 0.3897]], "relaxed_in": "r²SCAN", "before_relaxation": {"source": "a calculated one from the Alexandria database", "space_group": "Pmmn", "origin_choice": 2, "cell": {"a": 3.212, "b": 5.172, "c": 5.099}, "sites": [["Ag", "2a", 0.25, 0.25, 0.0992], ["In", "2b", 0.25, 0.75, 0.3923]]}}, "notes_on_the_results": {"notes": ["Another structure of this formula, one from Alexandria in space group Pnma, lies 26 meV per atom below the crystal. That structure has a formation energy of −0.026 eV per atom and 21.0 Å³ per atom, and is listed with 8 atoms in its primitive cell. On its own mesh of k-points, that structure's gap is zero in r²SCAN.", "The AgIn₂ in the mixture lies 19 meV per atom below a measured form, which is in space group I4/mcm (COD 1509415).", "No lower state came from starting with parallel spins."]}, "run_times": {"relaxation_and_ground_state": ["The learned potential PET-MAD, first guess at the structure, which DFT may not use (4 atoms): 13 s on 4 vCPUs (AMD EPYC).", "r²SCAN single point, 4 runs (4 atoms): from 7 s (120 k-points, spin-polarised) to 16 s (400 k-points, spin-polarised, light settings) on 4 vCPUs (Intel Xeon), summing to 48 s.", "r²SCAN relaxation (4 atoms, 450 k-points, 7 steps): 20 s on 4 vCPUs (Intel Xeon).", "r²SCAN relaxation (4 atoms, 2,430 k-points, 7 steps): 21 s on 16 vCPUs (Intel Xeon).", "r²SCAN single point with band energies (4 atoms, 540 k-points, bands at 430 k-points): 20 s on 4 vCPUs (Intel Xeon).", "Together these used 12 vCPU-minutes."]}}